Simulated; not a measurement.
{"formula": "MgSiP2", "space_group": "Pna2_1", "property": "point defect", "of": {"defect": "P on Si's site"}, "method": {"name": "r²SCAN supercell at one k-point, searched from several starting structures in PBEsol, corrected for its size, and set against HSE06's band edges", "program": "VASP 6.6.1, with our DFT code for the band edges and the permittivity, and pydefect 0.10.1 for the correction"}, "notes": ["Charges from +1 to −1 were calculated, in a supercell of 64 atoms whose images lie 12.2 Å apart. There, at one mean-value k-point, away from Γ, VASP relaxed twelve defect structures with PBEsol, and then, with r²SCAN, the best at each charge that the defect held. A relaxation stops, often at its first step in the second functional, once it is predicted to gain under 4 meV more in the first or 8 meV in the second, and that gain is counted. One that runs out of steps may have up to 50 meV left. The size correction (after Kumagai and Oba) uses a static permittivity of 9.7 to 10.4 by axis.", "The remaining notes are on the crystal's structure and ground state.", "The gap in r²SCAN is typically 20 to 30% too narrow, by our tests."], "caution": "Some of these results are doubtful; see the notes after them.", "structure": {"cell": {"a": 6.574, "b": 8.04, "c": 6.349}, "sites": [["Mg", "4a", 0.0881, 0.1205, 0], ["Si", "4a", 0.0694, 0.626, 0.0038], ["P", "4a", 0.0524, 0.6072, 0.3593], ["P", "4a", 0.1029, 0.1458, 0.3997]], "relaxed_in": "r²SCAN", "starting_structure": "a calculated one from the Alexandria database"}, "values": {"host_band_gap_eV": 2.54, "stable_charges": [1, -1], "further_charges_may_be_stable": true, "transition_levels": [{"charges": "+1/-1", "above_valence_band_eV": 1.79, "below_conduction_band_eV": 0.75}], "formation_energy_with_fermi_level_at_valence_band_top_eV": {"+1": -0.24, "0": 1.58, "-1": 3.34}, "formation_energy_with_fermi_level_in_mid_gap_eV": 1.03, "growth_for_these_energies": {"favours_the_defect": "most", "chemical_potentials_from_elements_at_0_K_eV": {"P": -0.19, "Si": -0.48}, "in_equilibrium_with": ["solid Mg₃P₂ from the Materials Project", "solid MgP₄ from the Materials Project"]}, "opposite_growth": {"chemical_potentials_from_elements_at_0_K_eV": {"P": -0.54, "Si": 0.0}, "in_equilibrium_with": ["elemental Si", "solid Mg₃P₂ from the Materials Project"], "adds_to_formation_energy_eV": 0.83}, "capture_of_a_carrier": {"charge_before": -1, "captures": "hole", "zero_phonon_line_eV": 1.76, "relaxation_energy_eV": 0.98, "mean_phonon_energy_meV": 15, "huang_rhys_factor": 64.2, "classical_barrier_to_nonradiative_capture_eV": 0.16, "emission_peak_if_radiative_eV": 0.78, "emission_width_at_300_K_eV": 0.54}}, "ground_state": {"method": "r²SCAN", "program": "our DFT code", "energy_above_hull_meV_per_atom": 0, "magnetic_order": "none"}, "notes_on_the_results": {"notes": ["Aligned by the mean electrostatic potential, HSE06's valence-band top lies 0.31 eV below r²SCAN's, and its conduction-band bottom 0.10 eV above r²SCAN's, whose gap is 2.13 eV with the supercell's settings. Unless it is said below, a deep level stays put while those edges move, so its depth changes by that edge's shift.", "The level (+1/−1) takes more than one electron at once, but there the charge 0 lies 0.03 eV higher, so near that a negative U isn't shown.", "At a charge of +1, it has 4 P at 2.18 to 2.22 Å, where Si had 4 P at 2.24 to 2.27 Å. At a charge of −1, it has 3 P at 2.19 Å and 1 Mg at 2.56 Å, where Si had 4 P at 2.24 to 2.27 Å (of which 1 P is now 3.47 Å away), and lies 1.2 Å off the site, and one P atom has moved 0.8 Å off its site.", "At a charge of −1 the defect can capture a hole from the valence-band top, which frees 1.76 eV. The atoms then move, by 9.6 amu^½ Å in mass-weighted distance, and give 0.98 eV to phonons, so the emission peaks at 0.78 eV. Of that relaxation, 0.05 eV is the correction for the cell's size, mostly for the ions' polarisation beyond it. The motion and its forces are only those within the cell. By the forces that set off that motion, the phonons' mean energy is 15 meV, and so the Huang–Rhys factor is 64. That makes the band 0.29 eV wide at half its height in the cold, and 0.54 eV at 300 K. The two states' parabolas cross 0.16 eV up, which is the classical barrier to capture without light. Any error in HSE06's gap passes into these energies. This capture is at the level (0/−1), 1.76 eV above the valence-band top and 0.78 eV below the conduction-band bottom. That isn't among the levels above, since the state at a charge of 0 misses being stable by 0.03 eV where it comes nearest. In that state, with one unpaired electron and 74% of the atoms' spin on five P, it has 4 P at 2.23 to 2.27 Å, where Si had 4 P at 2.24 to 2.27 Å. Stiff modes rule the phonons' mean energy, so the Huang–Rhys factor is a lower bound. In our tests in GaN, this method's emission peaks were 0.15 to 0.9 eV too low.", "With the Fermi level less than 0.24 eV above the valence-band top its energy is below zero, so it would form until it had pushed the Fermi level back.", "Only the nearest neighbours are listed, so longer bonds may be left out. HSE06 often makes so wide a gap too narrow, by a few tenths of an eV or, in the widest, by over 2 eV, so levels may lie further from one edge or both than is given, and one just inside the true gap may be missed. The edges' error also passes into the formation energies of charged states, and of those with a shallow or localised carrier.", "Another form of this crystal is 2 meV per atom lower, so this one may be unstable to a distortion that this supercell can't hold."], "on_the_method": {"known_error": "This sort of defect wasn't checked systematically, but donors' levels deeper than 0.1 eV were 0.4 eV from measured ones on average, and anion vacancies' 0.6 eV; formation energies were 0.5 eV off for Schottky and Frenkel pairs, nearly all in halides, and a like calculation of neutral oxygen vacancies was 0.8 eV off."}}, "run_times": {"this_property": ["Our DFT code, r²SCAN single point (16 atoms, 36 k-points): 12 s on 4 vCPUs (AMD EPYC).", "Our DFT code, HSE06 single point with band energies (16 atoms, 36 k-points, bands at 6 k-points): 2.0 min on 16 vCPUs (AMD EPYC).", "Our DFT code, r²SCAN single point with band energies (16 atoms, 64 k-points, bands at 4 k-points): 15 s on 4 vCPUs (AMD EPYC).", "Our DFT code, r²SCAN DFPT Γ-point phonons, permittivity and Born charges with their ground state (16 atoms, 48 k-points, 180-point k-mesh for the density and further k-points of its own for the field's response): 90 s on 16 vCPUs (AMD EPYC).", "pydefect, finite-size charge corrections, 12 runs: 2 s each on 4 vCPUs, summing to 24 s.", "Its runs, timed or not, include those on the perfect crystal, and any on an element, but not those behind its hull of competing phases."]}}